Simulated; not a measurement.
{"formula": "MnAu", "space_group": "P4/mmm", "property": "surface energy and work function", "of": {"face": "(1 1 0)", "termination": "MnAu, with MnAu at 2.32 Å beneath it as cut"}, "method": {"name": "r²SCAN on a slab", "program": "dft", "known_error": "In our r²SCAN tests on four faces of Fe and Ni, work functions were 0.25 to 1.0 eV too low, and Fe's mean surface energy matched measurement; other magnets' are untested."}, "notes": ["The slab was started in the crystal's magnetic order, and no other was tried at the face.", "The surface stress is rough: in our test on one face of a metal, it went from 0.8 to 1.9 N/m with the mesh and the thickness.", "The moments are sizes, for each element's outermost atoms, however deep those lie. Each is within a sphere whose radius is about 0.4 of its atom's shortest bond, so a change in that bond at the face changes the value by that alone.", "The cut breaks 28.2 Mn–Au (2.78 Å) bonds per nm², for the two new faces together.", "The slab is bare and stoichiometric. A learned potential (PET-OMat) chose its cut and starting positions, from which r²SCAN relaxed it. A reconstruction may have been missed, and no other thickness was tried.", "The values leave out spin–orbit coupling.", "The remaining notes are on the crystal's structure and ground state.", "r²SCAN can give a metal moments that are too large, or that the real one lacks, and can choose the wrong order.", "r²SCAN's large moments on Mn made several metals' volumes over 5% too large in our tests."], "structure": {"cell": {"a": 3.283, "c": 3.052}, "sites": [["Mn", "1a", 0, 0, 0], ["Au", "1d", 0.5, 0.5, 0.5]], "relaxed_in": "r²SCAN", "starting_structure": "a calculated one from the Materials Project", "slab": {"atoms": 20, "thickness_A": 11.6, "surface_cell": {"a": 4.64, "b": 6.1, "gamma": 90.0}}}, "values": {"surface_energy_J_per_m2": 1.17, "work_function_eV": 4.6, "tensile_surface_stress_averaged_over_directions_N_per_m": 1.8, "outer_atoms_move_out_from_slab_middle_A": {"Au": -0.05, "Mn": 0.02}, "moment_within_spheres_of_topmost_atoms_μB": {"Mn": 4.35}, "their_moment_within_spheres_in_the_crystal_μB": {"Mn": 4.2}}, "ground_state": {"method": "r²SCAN", "program": "dft", "energy_above_hull_meV_per_atom": 0, "magnetic_order": "antiferromagnetic"}, "notes_on_the_results": {"notes": ["The remaining notes are on the crystal's structure and ground state.", "The crystal's relaxation began in space group Pm-3m with 2 atoms in the primitive cell, and didn't keep that symmetry."]}, "run_times": {"this_property": ["The learned potential PET-OMat, first guess at the structure, which DFT may not use (4 atoms): 8 s on 4 vCPUs (AMD EPYC).", "The learned potential PET-OMat, screening and relaxations of candidate slabs, 3 runs (at most 96 atoms): from 28 s (1 face) to 1.7 min (12 faces) on 16 vCPUs, summing to 2.7 min.", "r²SCAN relaxation in a fixed cell (20 atoms, 48 k-points, spin-polarised, cell with vacuum, 4 steps): 40 s on 16 vCPUs (AMD EPYC).", "r²SCAN single point (20 atoms, 108 k-points, spin-polarised, cell with vacuum): 44 s on 16 vCPUs (AMD EPYC).", "r²SCAN single point (4 atoms, 3,024 k-points, spin-polarised): 42 s on 4 vCPUs (Intel Xeon 6975P-C).", "r²SCAN relaxation in a fixed cell, 4 runs (spin-polarised, cell with vacuum): from 19 s (12 atoms, 121 k-points, 4 steps) to 73 s (24 atoms, 66 k-points, 5 steps) on 16 vCPUs (AMD EPYC), summing to 2.7 min.", "r²SCAN single point, 5 runs (spin-polarised): from 24 s (8 atoms, 1,683 k-points) to 79 s (24 atoms, 153 k-points, cell with vacuum) on 16 vCPUs (AMD EPYC), summing to 3.4 min.", "r²SCAN single point, 2 runs (4 atoms, spin-polarised): 18 s (3,179 k-points) and 51 s (3,060 k-points) on 4 vCPUs (AMD EPYC).", "Together these used 2.9 vCPU-hours.", "These runs were for 5 cuts of its faces together."]}}